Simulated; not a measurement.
{"formula": "BaCaPtO3", "space_group": "C2/m", "property": "effective masses", "method": {"name": "r²SCAN without spin–orbit coupling or phonons, as the bare bands' conductivity masses, averaged over each edge's carriers at 300 K", "program": "The DFT code and BoltzTraP2 26.3.1"}, "notes": ["A carrier's mass is the harmonic mean over directions.", "The distance to the next band is the least at one k-point, among the states within 0.1 eV of the edge.", "Spin–orbit coupling on its heavy atoms can change the masses markedly.", "Coordinates of k are in the reciprocal axes of the conventional cell.", "The remaining notes are on the crystal's structure and ground state.", "In our tests on compounds of Rh, Ir, Pd, Pt or Au with oxygen or a halogen, the gap in r²SCAN was typically 30 to 50% narrower than HSE06's, which may itself be too wide."], "caution": "Some of these results are doubtful; see the notes after them.", "values": {"electron_mass_mₑ": 0.44, "electron_masses_by_direction_mₑ": {"along b": 0.15, "at 20° from [101]": 22, "at 13° from [10−1]": 40}, "electron_density_of_states_mass_mₑ": 3.4, "effective_density_of_conduction_states_at_300_K_per_cm3": 1.6e+20, "conduction_bottom_at": "zone-boundary point k = (1, 0, 0)", "distance_to_the_next_conduction_band_eV": 0.07, "hole_mass_mₑ": 2.1, "hole_masses_by_direction_mₑ": {"along b": 0.82, "along c": 5.8, "normal to the bc plane": 17}, "hole_density_of_states_mass_mₑ": 4.3, "effective_density_of_valence_states_at_300_K_per_cm3": 2.2e+20, "valence_top_at": "zone-boundary point k = (0.5, 0.5, 0)", "distance_to_the_next_valence_band_eV": 0.03}, "structure": {"cell": {"a": 13.227, "b": 3.959, "c": 7.354, "beta": 105.84}, "sites": [["Ba", "4i", 0.1439, 0, 0.076], ["Ca", "4i", 0.1497, 0, 0.5693], ["Pt", "4i", 0.4977, 0, 0.7336], ["O", "4i", -0.0006, 0, 0.3041], ["O", "4i", 0.335, 0, 0.6466], ["O", "4i", 0.3418, 0, 0.1931]], "relaxed_in": "r²SCAN", "starting_structure": "a calculated one from the Alexandria database"}, "ground_state": {"method": "r²SCAN", "program": "dft", "energy_above_hull_meV_per_atom": 59, "magnetic_order": "none"}, "notes_on_the_results": {"notes": ["HSE06 puts the conduction bottom at zone-boundary point k = (0.5, 0.5, 0), so the electrons' masses may differ from these.", "With spin–orbit coupling the conduction bottom is at Γ, so the electrons' masses may differ from these.", "The gap of these bands, 1.12 eV, is well under HSE06's with spin–orbit coupling, 1.96, so a light band's mass is probably too light."], "on_the_method": {"known_error": "These bands' gap is far from HSE06's, which our tests don't cover, and a light band's mass can then be off by a factor of two or more."}}, "run_times": {"this_property": ["r²SCAN single point with band energies, 5 runs (12 atoms, 60 k-points): from 9 s (bands at 86 k-points) to 15 s (bands at 320 k-points) on 16 vCPUs (AMD EPYC), summing to 63 s.", "BoltzTraP2, band interpolation and Boltzmann transport (12 atoms, 5 bands, 591 irreducible k-points): 11 s on 4 vCPUs (AMD EPYC).", "Together these used 18 vCPU-minutes."]}}